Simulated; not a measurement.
{"formula": "Li7NbO6", "space_group": "R3", "property": "dielectric response", "method": {"name": "r²SCAN perturbation theory, at 0 K", "program": "dft", "known_error": "In our tests against measurements, in r²SCAN, electronic permittivities under 5, in transition metals' compounds, were typically 10% off (4 crystals), and static ones under 20 were 4% off (85, mostly measured at room temperature)."}, "notes": ["The indices and the reflectance, at normal incidence, hold well below the gap and above the vibrations, and the polarisability is by Clausius and Mossotti's relation. A single permittivity is a mean over directions, and the single index and the reflectance follow from the mean electronic permittivity. The principal indices are listed lowest first, and the birefringence is their spread.", "Tensors have x along a and y in the plane of a and b, and a Born tensor is that of the atom at its site's listed position, with a row for each direction of the field. An element's sites are numbered in the structure's order.", "The listed frequencies are harmonic, at Γ and transverse, with each degenerate set given once. Stability away from Γ wasn't calculated.", "The static permittivity is for a cell that keeps its shape, so it leaves out any part from a piezoelectric strain.", "The remaining notes are on the crystal's structure and ground state.", "In a wide-gap oxide of Ti, V, Nb, Ta, Mo or W, the gap in r²SCAN is typically 0 to 15% below the measured edge of absorption, by our tests."], "values": {"static_permittivity": 13.6, "electronic_permittivity": 3.39, "ionic_permittivity": 10.2, "refractive_index": 1.84, "principal_refractive_indices": [1.825, 1.825, 1.872], "birefringence": 0.047, "reflectance_below_the_gap": 0.088, "electronic_polarisability_Å3_per_formula_unit": 13.6, "static_permittivity_tensor": [[12.5, 0, 0], [0, 12.5, 0], [0, 0, 15.8]], "electronic_permittivity_tensor": [[3.33, 0, 0], [0, 3.33, 0], [0, 0, 3.51]], "born_charges_e": [{"site": "Li1", "mean": 1.04, "tensor": [[1.24, 0.01, 0], [-0.01, 1.24, 0], [0, 0, 0.65]]}, {"site": "Li2", "mean": 1.03, "tensor": [[0.84, -0.24, -0.17], [-0.25, 1.1, 0.04], [-0.03, 0.03, 1.15]]}, {"site": "Li3", "mean": 1.01, "tensor": [[0.82, 0.19, 0.09], [0.23, 1.07, -0.2], [0.07, -0.06, 1.15]]}, {"site": "Nb", "mean": 5.73, "tensor": [[5.62, 0.02, 0], [-0.02, 5.62, 0], [0, 0, 5.96]]}, {"site": "O1", "mean": -2.15, "tensor": [[-2.69, 0.2, 0.95], [0.12, -1.49, 0.03], [0.88, 0.01, -2.26]]}, {"site": "O2", "mean": -2.15, "tensor": [[-1.76, -0.47, -0.43], [-0.4, -2.46, -0.78], [-0.45, -0.76, -2.24]]}], "infrared_active_frequencies_cm-1": [187, 229, 237, 266, 287, 304, 329, 340, 356, 389, 391, 425, 433, 447, 452, 483, 485, 523, 526, 540, 566, 590, 603, 624, 643, 738], "permittivity_that_each_adds": [1.56, 0.59, 0.12, 0.01, 1.04, 2.89, 0.29, 0.12, 0.16, 0.01, 0.46, 0.64, 0.27, 0.09, 0.09, 0.1, 0.0, 0.96, 0.04, 0.21, 0.26, 0.02, 0.21, 0.01, 0.07, 0.01], "other_optical_frequencies_cm-1": [], "highest_polar_longitudinal_frequency_cm-1": 798}, "structure": {"cell": {"a": 5.516, "c": 14.576}, "sites": [["Li", "3a", 0, 0, 0], ["Li", "9b", 0.0065, 0.3886, 0.4619], ["Li", "9b", 0.0151, 0.7278, 0.5645], ["Nb", "3a", 0, 0, 0.3477], ["O", "9b", 0.0486, 0.6771, 0.095], ["O", "9b", 0.0549, 0.3531, 0.932]], "relaxed_in": "r²SCAN", "starting_structure": "a calculated one from the Materials Project"}, "ground_state": {"method": "r²SCAN", "program": "dft", "energy_above_hull_meV_per_atom": 39, "magnetic_order": "none"}, "notes_on_the_results": {"notes": ["Of the 10.2 that the ions add to the mean permittivity, 2.89 comes from the vibration at 304 cm⁻¹ (kinetic energy 68% O, 19% Nb and 13% Li), 1.56 from that at 187 cm⁻¹ (62% O and 37% Li) and 1.04 from that at 287 cm⁻¹ (52% Li and 41% O). The polar vibrations' mean frequency, weighted by what each adds and taken over inverse squares, is 289 cm⁻¹.", "The lowest optical vibration's kinetic energy is 62% O and 37% Li, and the highest one's 93% O."]}, "run_times": {"this_property": ["r²SCAN DFPT Γ-point phonons, permittivity and Born charges with their ground state (14 atoms, 4×4×4 k-mesh, further k-points of its own for the field's response): 20 s on 16 vCPUs (AMD EPYC)."]}}